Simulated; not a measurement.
{"material": "Pd(111) on LaScO₃(001) (orthorhombic perovskite structure)", "family": "metal films on oxides and halides", "design": {"metal": "Pd(111)", "substrate": "LaScO3(001)"}, "interface": "Pd(111) on LaScO₃(001) (orthorhombic perovskite structure)", "metal_structure": "fcc", "model": "A clean film on a clean face, at 0 K. It is strained to a common cell with at least six of its atoms to a layer, and never to a smaller one or a multiple of that, even where the two lattices match, so it usually meets the face at many different sites. The work of adhesion is the work to part them, or twice the metal's surface energy if that is less. The contact angle follows from it by the Young–Dupré equation.", "method": "r²SCAN+rVV10 with PAW at 450 eV, in the DFT code. The learned potential PET-MAD searched for the face's reconstruction and the film's placing, and DFT relaxed the lowest that it found, with the ceramic's lower half held and the film's outer layers rigid. There is no dipole correction. Each material's crystal and surface energy, and an insulator's band edges, were calculated once beforehand, and aren't among this design's timed runs.", "check_against_measurements": {"summary": "The work of adhesion was compared with published wetting, mostly read at second hand (Harding 1970, Ogino 1973, Li 1992, Gladkikh 2015, and others). Nearly all is of liquid drops, whose works were divided by 0.78, the median ratio of the liquids' measured tensions to the calculated surface energies. On 46 pairs, changes were 0.73 J/m² off, against 0.84 for predicting none, but changes of substrate alone were no better than predicting none, and Fe, Co and Ni on silica came out about 1 J/m² too low. So the least change is supported only for a change of metal. A single contact angle, fitted to all pairs, does better, at 0.60. Pairs that reacted in the laboratory were left out, though some are allowed here, such as Ti on MgO. The angle was not scored, and the height and the barrier are unchecked. Three pairs that were found later, on Y₂O₃ and BaTiO₃, were missed by 0.4 to 0.6 J/m², and leave those figures nearly as they are. Only 16 of the listed crystals were compared, so the rest are unchecked, as are films of Sb, Bi and compounds.", "properties": {"work of adhesion": {"bar": "missed, with an error in a change of 0.73 J/m² where at most 0.45 was allowed, and 73% of signs right where 80% were needed", "least_change_taken_as_resolved": "0.8 J/m²"}}, "failed": {"a work of adhesion's change between two substrates": "an error in a change of 0.68 J/m², against a bar of 0.45 and 0.60 for predicting no change"}}, "work_of_adhesion_J_per_m2": 1.5, "work_to_part_J_per_m2": 1.5, "work_to_part_before_sides_relax_J_per_m2": 1.75, "work_to_part_by_PET_MAD_J_per_m2": 1.12, "given_back_as_sides_relax_J_per_m2": {"film": 0.06, "ceramic": 0.19}, "contact_angle_degrees": 102, "metal_surface_energy_J_per_m2": 1.89, "ceramic_surface_energy_mean_of_both_faces_J_per_m2": 1.52, "first_layer_above_highest_ceramic_atom_angstrom": 1.84, "first_layer_to_nearest_ceramic_atom": {"Pd–O": {"least_angstrom": 2.07, "mean_angstrom": 2.61, "film_atoms": 14, "film_atoms_near_the_least": 7, "near_means_within_angstrom": 0.35}, "Pd–La": {"least_angstrom": 2.92, "mean_angstrom": 3.39, "film_atoms": 14, "film_atoms_near_the_least": 7, "near_means_within_angstrom": 0.35}, "Pd–Sc": {"least_angstrom": 2.91, "mean_angstrom": 3.43, "film_atoms": 14, "film_atoms_near_the_least": 8, "near_means_within_angstrom": 0.35}}, "in_the_top_angstrom_of_a_cell_of_the_bare_face": "3 O, 2 La and 2 Sc", "area_angstrom2": 93.2, "film_principal_strains": [0.0588, -0.0409], "angle_as_laid_between_film_shortest_in_plane_bond_and_face_shortest_repeat_degrees": 25.0, "k_mesh": [3, 3, 1], "electron_barrier_with_HSE06_edges_eV": 3.01, "ceramic_HSE06_gap_on_its_mesh_eV": 5.86, "barrier_range_over_the_middle_atoms_eV": 0.4, "barrier_definition": "The bulk's HSE06 conduction edge, lined up on the electrostatic potential at the slab's middle atoms, less the slab's r²SCAN+rVV10 Fermi level. The range is the span of those atoms' line-ups. That span is between single sites of a thin, relaxed slab, and isn't the mean's error. In 173 test designs the innermost atoms alone moved the mean by at most about 0.25 eV.", "bulk_HSE06_and_r2SCAN_edges_seconds_on_16_CPUs": 309, "crystals": ["LaScO₃ is indexed in Pnma, with a = 5.776 Å, b = 8.071 Å, c = 5.665 Å, as DFT relaxed it. It started from the Crystallography Open Database's entry 1532823, which PET-MAD relaxed first."], "structure_relaxed_by_PET_MAD": {"cell_angstrom": [[5.776, 8.071, 0.0], [-5.776, 8.071, 0.0], [0.0, 0.0, 29.905]], "elements": ["O", "O", "O", "O", "O", "O", "La", "La", "Sc", "Sc", "Sc", "Sc", "La", "La", "O", "O", "O", "O", "O", "O", "O", "O", "O", "O", "O", "O", "La", "La", "Sc", "Sc", "Sc", "Sc", "La", "La", "O", "O", "O", "O", "O", "O", "O", "O", "O", "O", "O", "O", "La", "La", "Sc", "Sc", "Sc", "Sc", "La", "La", "O", "O", "O", "O", "O", "O", "O", "O", "O", "O", "O", "O", "La", "La", "Sc", "Sc", "Sc", "Sc", "La", "La", "O", "O", "O", "O", "O", "O", "Pd", "Pd", "Pd", "Pd", "Pd", "Pd", "Pd", "Pd", "Pd", "Pd", "Pd", "Pd", "Pd", "Pd", "Pd", "Pd", "Pd", "Pd", "Pd", "Pd", "Pd", "Pd", "Pd", "Pd", "Pd", "Pd", "Pd", "Pd", "Pd", "Pd", "Pd", "Pd", "Pd", "Pd", "Pd", "Pd", "Pd", "Pd", "Pd", "Pd", "Pd", "Pd", "Pd", "Pd", "Pd", "Pd", "Pd", "Pd", "Pd", "Pd", "Pd", "Pd", "Pd", "Pd", "Pd", "Pd"], "positions_angstrom": [[-2.062, 12.186, 5.5], [-2.062, 4.114, 5.5], [3.713, 8.003, 5.502], [-2.063, 8.003, 5.502], [0.271, 10.094, 5.806], [0.271, 2.022, 5.806], [2.697, 6.058, 6.321], [-3.078, 6.058, 6.321], [5.529, 8.155, 6.372], [-0.246, 8.155, 6.372], [-0.246, 3.96, 6.371], [-0.246, 12.032, 6.371], [-3.091, 10.094, 6.149], [2.684, 10.094, 6.149], [0.149, 6.058, 6.53], [0.149, 14.13, 6.53], [1.631, 3.757, 7.514], [1.631, 11.828, 7.514], [-4.145, 8.366, 7.516], [1.63, 8.366, 7.516], [-1.11, 11.755, 8.126], [-1.11, 3.684, 8.126], [-1.109, 8.428, 8.128], [4.666, 8.428, 8.128], [3.124, 6.056, 8.607], [-2.651, 6.056, 8.607], [0.253, 2.021, 9.157], [0.253, 10.093, 9.157], [-2.899, 8.07, 9.166], [2.876, 8.07, 9.166], [2.877, 4.042, 9.165], [2.877, 12.114, 9.165], [-0.192, 14.127, 9.18], [-0.192, 6.056, 9.18], [-3.073, 10.092, 9.693], [2.703, 10.092, 9.693], [1.18, 4.453, 10.339], [1.18, 12.525, 10.339], [1.18, 7.654, 10.339], [-4.596, 7.654, 10.339], [-1.708, 12.548, 10.865], [-1.691, 4.494, 10.821], [4.074, 7.614, 10.846], [-1.709, 7.642, 10.861], [-0.225, 10.1, 11.493], [-0.197, 2.0, 11.49], [2.654, 6.064, 12.009], [-3.104, 6.037, 11.983], [5.758, 8.028, 12.021], [-0.012, 8.082, 12.035], [-0.017, 4.053, 12.012], [-0.013, 12.119, 12.042], [-2.668, 10.093, 12.068], [3.129, 10.085, 12.046], [0.22, 6.067, 12.569], [0.244, 14.11, 12.592], [1.743, 3.661, 13.109], [1.797, 11.737, 13.067], [-4.046, 8.455, 13.142], [1.788, 8.43, 13.103], [-1.277, 11.837, 13.74], [-1.248, 3.647, 13.598], [-1.245, 8.424, 13.715], [4.553, 8.299, 13.714], [2.928, 6.07, 14.523], [-2.648, 6.046, 14.426], [-0.013, 1.973, 14.849], [-0.216, 10.138, 15.077], [-3.036, 8.06, 14.85], [2.742, 8.154, 14.879], [2.664, 4.018, 14.88], [2.817, 12.072, 14.801], [-0.327, 14.099, 14.931], [-0.198, 6.144, 14.908], [-2.881, 10.073, 15.345], [3.271, 10.113, 15.376], [0.755, 4.112, 15.635], [0.972, 12.208, 15.625], [0.902, 8.127, 15.743], [-4.846, 7.85, 15.801], [-0.525, 13.803, 17.812], [-0.105, 16.716, 17.615], [-2.178, 18.456, 17.498], [1.5, 12.102, 17.62], [2.45, 17.952, 17.549], [0.344, 19.727, 17.61], [-1.78, 21.363, 17.59], [1.924, 14.971, 17.638], [2.833, 20.785, 17.725], [0.754, 22.481, 17.811], [4.403, 16.101, 17.648], [-2.526, 15.502, 17.696], [1.162, 25.249, 17.688], [4.869, 19.015, 17.77], [-0.095, 12.278, 19.993], [0.308, 15.215, 19.972], [-1.73, 16.959, 19.864], [-3.832, 18.629, 19.845], [2.768, 16.36, 19.888], [0.728, 18.098, 19.849], [-1.369, 19.771, 19.828], [2.351, 13.456, 19.868], [3.189, 19.198, 19.944], [1.118, 20.932, 19.977], [-0.965, 22.666, 19.948], [3.609, 22.1, 19.99], [1.572, 23.836, 19.996], [5.259, 17.454, 19.953], [0.315, 10.768, 22.159], [0.728, 13.65, 22.159], [-1.335, 15.38, 22.159], [-3.398, 17.11, 22.159], [3.203, 14.804, 22.159], [1.14, 16.533, 22.159], [-0.922, 18.263, 22.159], [-2.985, 19.992, 22.159], [3.616, 17.686, 22.159], [1.553, 19.416, 22.159], [-0.51, 21.145, 22.159], [4.028, 20.569, 22.159], [1.965, 22.298, 22.159], [-0.097, 24.028, 22.159], [-0.785, 13.843, 24.406], [-0.372, 16.725, 24.406], [-2.435, 18.455, 24.406], [1.278, 12.113, 24.406], [2.103, 17.878, 24.406], [0.04, 19.608, 24.406], [-2.023, 21.338, 24.406], [1.69, 14.996, 24.406], [2.515, 20.761, 24.406], [0.453, 22.491, 24.406], [4.166, 16.149, 24.406], [-2.848, 15.572, 24.406], [0.865, 25.373, 24.406], [4.578, 19.032, 24.406]]}, "structure_relaxed_by_DFT": {"cell_angstrom": [[5.776, 8.071, 0.0], [-5.776, 8.071, 0.0], [0.0, 0.0, 29.905]], "elements": ["O", "O", "O", "O", "O", "O", "La", "La", "Sc", "Sc", "Sc", "Sc", "La", "La", "O", "O", "O", "O", "O", "O", "O", "O", "O", "O", "O", "O", "La", "La", "Sc", "Sc", "Sc", "Sc", "La", "La", "O", "O", "O", "O", "O", "O", "O", "O", "O", "O", "O", "O", "La", "La", "Sc", "Sc", "Sc", "Sc", "La", "La", "O", "O", "O", "O", "O", "O", "O", "O", "O", "O", "O", "O", "La", "La", "Sc", "Sc", "Sc", "Sc", "La", "La", "O", "O", "O", "O", "O", "O", "Pd", "Pd", "Pd", "Pd", "Pd", "Pd", "Pd", "Pd", "Pd", "Pd", "Pd", "Pd", "Pd", "Pd", "Pd", "Pd", "Pd", "Pd", "Pd", "Pd", "Pd", "Pd", "Pd", "Pd", "Pd", "Pd", "Pd", "Pd", "Pd", "Pd", "Pd", "Pd", "Pd", "Pd", "Pd", "Pd", "Pd", "Pd", "Pd", "Pd", "Pd", "Pd", "Pd", "Pd", "Pd", "Pd", "Pd", "Pd", "Pd", "Pd", "Pd", "Pd", "Pd", "Pd", "Pd", "Pd"], "positions_angstrom": [[-2.062, 12.186, 5.5], [-2.062, 4.114, 5.5], [3.713, 8.003, 5.502], [-2.063, 8.003, 5.502], [0.271, 10.094, 5.806], [0.271, 2.022, 5.806], [2.697, 6.058, 6.321], [-3.078, 6.058, 6.321], [5.529, 8.155, 6.372], [-0.246, 8.155, 6.372], [-0.246, 3.96, 6.371], [-0.246, 12.032, 6.371], [-3.091, 10.094, 6.149], [2.684, 10.094, 6.149], [0.149, 6.058, 6.53], [0.149, 14.13, 6.53], [1.631, 3.757, 7.514], [1.631, 11.828, 7.514], [-4.145, 8.366, 7.516], [1.63, 8.366, 7.516], [-1.11, 11.755, 8.126], [-1.11, 3.684, 8.126], [-1.109, 8.428, 8.128], [4.666, 8.428, 8.128], [3.124, 6.056, 8.607], [-2.651, 6.056, 8.607], [0.253, 2.021, 9.157], [0.253, 10.093, 9.157], [-2.899, 8.07, 9.166], [2.876, 8.07, 9.166], [2.877, 4.042, 9.165], [2.877, 12.114, 9.165], [-0.192, 14.127, 9.18], [-0.192, 6.056, 9.18], [-3.073, 10.092, 9.693], [2.703, 10.092, 9.693], [1.18, 4.453, 10.339], [1.18, 12.525, 10.339], [1.18, 7.654, 10.339], [-4.596, 7.654, 10.339], [-1.708, 12.544, 10.865], [-1.696, 4.48, 10.831], [4.071, 7.633, 10.85], [-1.711, 7.656, 10.868], [-0.206, 10.099, 11.515], [-0.179, 2.008, 11.525], [2.671, 6.067, 12.009], [-3.09, 6.042, 11.99], [5.762, 8.036, 12.008], [-0.006, 8.081, 12.029], [-0.012, 4.066, 12.008], [-0.007, 12.117, 12.027], [-2.673, 10.086, 12.058], [3.125, 10.095, 12.041], [0.206, 6.072, 12.574], [0.224, 14.114, 12.577], [1.733, 3.648, 13.118], [1.781, 11.734, 13.091], [-4.061, 8.462, 13.158], [1.772, 8.457, 13.112], [-1.268, 11.848, 13.73], [-1.235, 3.709, 13.623], [-1.251, 8.415, 13.71], [4.555, 8.306, 13.695], [2.942, 6.076, 14.488], [-2.69, 6.056, 14.425], [0.039, 1.996, 14.787], [-0.17, 10.135, 15.012], [-3.032, 8.069, 14.854], [2.764, 8.149, 14.851], [2.687, 4.033, 14.857], [2.818, 12.081, 14.804], [-0.291, 14.109, 14.88], [-0.212, 6.139, 14.902], [-2.907, 10.085, 15.321], [3.262, 10.114, 15.36], [0.796, 4.128, 15.646], [0.963, 12.213, 15.623], [0.914, 8.105, 15.717], [-4.868, 7.883, 15.794], [-0.511, 13.808, 17.789], [-0.086, 16.706, 17.604], [-2.161, 18.453, 17.461], [1.523, 12.101, 17.612], [2.476, 17.943, 17.512], [0.355, 19.685, 17.597], [-1.756, 21.336, 17.579], [1.949, 14.949, 17.617], [2.845, 20.784, 17.696], [0.759, 22.479, 17.774], [4.403, 16.077, 17.583], [-2.522, 15.513, 17.66], [1.159, 25.258, 17.65], [4.88, 19.023, 17.721], [-0.093, 12.273, 19.946], [0.322, 15.216, 19.92], [-1.71, 16.958, 19.815], [-3.818, 18.619, 19.811], [2.787, 16.352, 19.838], [0.749, 18.092, 19.805], [-1.355, 19.757, 19.792], [2.366, 13.449, 19.84], [3.202, 19.186, 19.897], [1.13, 20.921, 19.924], [-0.949, 22.658, 19.899], [3.614, 22.098, 19.942], [1.575, 23.834, 19.94], [5.265, 17.446, 19.883], [0.312, 10.757, 22.095], [0.725, 13.639, 22.095], [-1.338, 15.369, 22.095], [-3.401, 17.099, 22.095], [3.2, 14.792, 22.095], [1.137, 16.522, 22.095], [-0.926, 18.252, 22.095], [-2.988, 19.981, 22.095], [3.613, 17.675, 22.095], [1.55, 19.405, 22.095], [-0.513, 21.134, 22.095], [4.025, 20.558, 22.095], [1.962, 22.287, 22.095], [-0.1, 24.017, 22.095], [-0.788, 13.832, 24.342], [-0.376, 16.714, 24.342], [-2.438, 18.444, 24.342], [1.275, 12.102, 24.342], [2.1, 17.867, 24.342], [0.037, 19.597, 24.342], [-2.026, 21.326, 24.342], [1.687, 14.985, 24.342], [2.512, 20.75, 24.342], [0.45, 22.48, 24.342], [4.163, 16.138, 24.342], [-2.851, 15.561, 24.342], [0.862, 25.362, 24.342], [4.575, 19.02, 24.342]]}, "run_times": ["search of a film's placings with PET-MAD (136 atoms): 67 s on 16 vCPUs (AMD EPYC).", "r²SCAN+rVV10 relaxation of a slab, 5 runs (56 to 136 atoms): 57 to 401 s each on 16 vCPUs (AMD EPYC, Intel Xeon).", "r²SCAN+rVV10 levels of a slab (136 atoms): 270 s on 16 vCPUs (Intel Xeon)."]}